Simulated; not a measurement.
{"formula": "Cu2Hg2SF6", "space_group": "Fd-3m", "property": "relaxed structure and formation energy", "method": {"name": "r²SCAN", "program": "dft", "known_error": "On oxides and halides in our tests, it missed measured formation enthalpies by 0.07 eV per atom and volumes by 1% on average. Its competing phases and elements may have used one too. Put on one zero, their energies agreed within 0.13 meV per atom in nine of ten, but about one magnetic run in fifty ended in another state."}, "notes": ["A learned potential took the relaxation's first steps, and DFT finished it. No distortion of lower symmetry was looked for, except any that an order of spins or orbitals brings, so the crystal may be unstable against one.", "The values with spin–orbit coupling rest on a further run, with no atom moved and the spins started along c. All the others leave it out.", "The hull is built from a list of measured and predicted phases of these elements, in the same method. Most of those were relaxed by a learned potential and then loosely by DFT, which in a few left the potential's cell as it was.", "In our tests the cohesive energies of 22 transition metals missed by 0.4 eV per atom on average, and a compound carries its elements' errors in proportion.", "The states at the Fermi level are averaged over about 0.1 eV.", "Our list of phases has no other structure of this formula, so none was compared.", "Without a U, r²SCAN can turn an insulating oxide or halide with moments into a metal.", "r²SCAN can give a metal moments that are too large, or that the real one lacks, and can choose the wrong order."], "caution": "Some of these results are doubtful; see the notes after them.", "values": {"formation_energy_eV_per_atom": -1.503, "energy_above_hull_meV_per_atom": 7, "cohesive_energy_eV_per_atom": 3.04, "band_gap_eV": 0.0, "states_at_fermi_level_per_eV_per_atom": 0.29, "unenhanced_sommerfeld_coefficient_mJ_per_K2_per_mol_of_atoms": 0.68, "density_g_per_cm3": 7.23, "volume_Å3_per_atom": 14.08, "magnetic_order": "ferromagnetic", "kind_of_order_is_decided_in_this_method": false, "net_moment_μB_per_formula_unit": 2.0, "formation_energy_with_spin_orbit_eV_per_atom": -1.503, "band_gap_with_spin_orbit_eV": 0.0, "states_at_fermi_level_with_spin_orbit_per_eV_per_atom": 0.29, "dimensions_of_bonding": 3, "is_polar": false, "nearest_neighbours_Å": {"Cu–F": 2.03, "Hg–S": 2.33}, "neighbours": {"Cu": "6 F at 2.03 Å [CuF₆ octahedron]", "Hg": "2 S at 2.33 Å (180° apart) and 6 F at 2.73 Å", "S": "4 Hg at 2.33 Å", "F": "2 Cu at 2.03 Å (138° apart) and 2 Hg at 2.73 Å"}, "shortest_distances_of_other_pairs_Å": {"Cu–Cu": 3.8, "Cu–Hg": 3.8, "Hg–Hg": 3.8}, "lowest_mixture_of_other_formulas": [{"formula": "CuF2", "space_group": "P2_1/c", "share_of_atoms": 0.545, "formation_energy_eV_per_atom": -1.833, "structure_is_from": "the Materials Project"}, {"formula": "Hg3S2F2", "space_group": "I2_13", "share_of_atoms": 0.294, "formation_energy_eV_per_atom": -0.899, "structure_is_from": "the Materials Project"}, {"formula": "HgF", "space_group": "I4/mmm", "share_of_atoms": 0.112, "formation_energy_eV_per_atom": -1.358, "structure_is_from": "the Materials Project"}, {"formula": "SF6", "space_group": "P-3m1", "share_of_atoms": 0.049, "formation_energy_eV_per_atom": -1.915, "structure_is_from": "the Materials Project"}], "energy_above_that_mixture_meV_per_atom": 7}, "measured": ["Measured at an unlisted temperature: a = 10.735 Å (Bernard et al., Journal of Solid State Chemistry 14, 328, 1975; COD 1534255). The relaxed volume is 0.1% larger. In the measured cell, the relaxed fractional coordinates put every atom within 0.06 Å of its measured place.", "Measured: volume 14.06 Å³/atom (diffraction)."], "structure": {"origin_choice": 2, "cell": {"a": 10.74}, "sites": [["Cu", "16c", 0, 0, 0], ["Hg", "16d", 0.5, 0.5, 0.5], ["S", "8b", 0.375, 0.375, 0.375], ["F", "48f", 0.3174, 0.125, 0.125]], "relaxed_in": "r²SCAN", "before_relaxation": {"source": "a measured one from the Crystallography Open Database", "space_group": "Fd-3m", "origin_choice": 2, "cell": {"a": 10.735}, "sites": [["Cu", "16c", 0, 0, 0], ["Hg", "16d", 0.5, 0.5, 0.5], ["S", "8b", 0.375, 0.375, 0.375], ["F", "48f", 0.3122, 0.125, 0.125]]}}, "notes_on_the_results": {"notes": ["Through its 6 F, Cu shares edges with 6 Hg, and corners with 6 Cu (Cu–F–Cu 138°). Through its 2 S and 6 F, Hg shares edges with 6 Cu and 6 Hg.", "The formation energy is relative to fcc Cu, solid Hg, orthorhombic S₈ and F₂ molecules.", "The relaxed crystal is itself among the listed phases, one from the Materials Project, and the Materials Project or the COD lists a sample in its space group.", "The magnetic order is undecided, since the lowest states are too close to rank with confidence.", "The Cu ions lie on a symmetry axis and, by a rough count from the net moment, may have their d level partly filled, and no run started from a Jahn–Teller distortion that alternates from ion to ion. So r²SCAN could have missed a gap that needs such a distortion, or an order of the orbitals or charges."]}, "run_times": {"relaxation_and_ground_state": ["r²SCAN single point, 5 runs (22 atoms): from 12 s (3×3×3 k-mesh, spin-polarised) to 19 s (108 k-points, spin-polarised, light settings) on 4 vCPUs (AMD EPYC), summing to 78 s.", "r²SCAN single point, 8 runs (spin-polarised): from 12 s (22 atoms, 5×5×5 k-mesh, light settings) to 94 s (44 atoms, 256 k-points) on 16 vCPUs (AMD EPYC), summing to 3.8 min.", "r²SCAN relaxation, 6 runs (spin-polarised): from 12 s (22 atoms, 5×5×5 k-mesh, 4 steps) to 2.3 min (44 atoms, 196 k-points, 2 steps) on 16 vCPUs (AMD EPYC), summing to 8.2 min.", "r²SCAN single point with band energies, 2 runs (22 atoms, 8×8×8 k-mesh, spin-polarised): 16 s (bands at 2 k-points) and 24 s (bands at 47 k-points) on 16 vCPUs (AMD EPYC).", "r²SCAN single point with density of states (22 atoms, 4×4×4 k-mesh, 8×8×8 k-mesh for the density of states, spin-polarised): 12 s on 16 vCPUs (AMD EPYC).", "r²SCAN+SOC single point with density of states (22 atoms, 4×4×4 k-mesh, 8×8×8 k-mesh for the density of states): 4.7 min on 16 vCPUs (AMD EPYC).", "Together these used 4.8 vCPU-hours."]}}